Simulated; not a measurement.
{"formula": "Ba4Te2SeS", "space_group": "P2/m", "property": "band gap's change with temperature", "method": {"name": "the non-adiabatic theory of Allen, Heine and Cardona, with r²SCAN's electrons and harmonic phonons from displaced atoms in a supercell, and a learned potential's thermal expansion", "program": "VASP 6.6.1, with our DFT code for the Born charges, the electronic permittivity and the expansion's effect on the gap; UPET 0.3.1 for the learned potentials; phonopy 4.13.0 to test the phonons; and our own scripts for the force constants, the longest polar waves, Fröhlich's estimate and the expansion", "known_error": "In our tests on tetrahedral group IV, III–V and II–VI semiconductors, 12 slopes near 300 K were typically 12% off measurement, mostly too gentle, and 15 zero-point shifts 40% off (most against the values in Miglio et al., arXiv:2011.12765), mostly too large in size, but other crystals may err far more: in LiH the method missed nearly all of the gap's measured fall from 0 to 300 K."}, "notes": ["Each shift, and each change of the cell, is from the static crystal, whose atoms are at rest. A band edge's shift is positive upward in energy. The edges' wave vectors are the ground state's, and a real or warm crystal may order its valleys otherwise. Excitons, spin–orbit coupling and the phonons' anharmonicity are left out.", "The thermal expansion is by the quasi-harmonic approximation to first order, in the learned potential PET-OMAD, on a structure that the potential relaxed and DFT didn't. Its strains are put on the cell that is given, and DFT gives their effect on the gap.", "Such potentials' expansions are typically 10 to 20% off measurement, and sometimes far more, and they often err on which axis expands more.", "The phonons were calculated in one supercell, of 64 atoms and with one wave vector for its electrons, and interpolated to a mesh of 12×16×12, with a correction for longer polar waves.", "A broadening of the levels by 20 meV leaves the polar phonons' part of the slope unsure by about 20%, and usually too steep.", "With Te, spin–orbit coupling can change an edge and its shift.", "The vibrations are calculated without rVV10, in the cell that was relaxed with it.", "Fröhlich's binding, αħω, is what the field of the polar phonons alone would give a carrier at its band edge, and is only for comparison. Its mass is the square of the mean of √m over directions and over the edge's bands, a polar phonon's energy from the edge.", "A band edge's k is in the reciprocal vectors of the cell that is given.", "The gap at 300 K is the ground state's gap without spin–orbit coupling plus the shift, so it has that gap's error.", "The remaining notes are on the crystal's structure and ground state.", "The gap in r²SCAN+rVV10 is typically 20 to 30% too narrow, by our tests.", "With spin–orbit coupling a gap in r²SCAN+rVV10 is usually too narrow, so it needn't be nearer the real one than the gap without."], "caution": "Some of these results are doubtful; see the notes after them.", "structure": {"cell": {"a": 8.259, "b": 4.767, "c": 8.297, "beta": 109.37}, "sites": [["Ba", "2m", 0.2479, 0, 0.7322], ["Ba", "2n", 0.2603, 0.5, 0.27], ["Te", "1a", 0, 0, 0], ["Te", "1e", 0.5, 0.5, 0], ["Se", "1f", 0, 0.5, 0.5], ["S", "1g", 0.5, 0, 0.5]], "relaxed_in": "r²SCAN+rVV10", "starting_structure": "a calculated one from the Alexandria database"}, "values": {"slope_at_300_K_meV_per_K": -0.41, "zero_point_shift_meV": -97, "shift_at_300_K_meV": -180, "change_from_0_to_300_K_meV": -83, "band_gap_at_300_K_in_r²SCAN+rVV10_eV": 1.73, "by_vibrations_at_a_fixed_lattice": {"slope_at_300_K_meV_per_K": -0.47, "zero_point_shift_meV": -103, "shift_at_300_K_meV": -204}, "by_thermal_expansion": {"slope_at_300_K_meV_per_K": 0.07, "zero_point_shift_meV": 6, "shift_at_300_K_meV": 23}, "valence_edge_at_a_fixed_lattice": {"at": "Γ", "slope_at_300_K_meV_per_K": 0.35, "zero_point_shift_meV": 63, "shift_at_300_K_meV": 141}, "conduction_edge_at_a_fixed_lattice": {"at": "the zone-boundary point k = (0.5, 0.5, −0.5)", "slope_at_300_K_meV_per_K": -0.12, "zero_point_shift_meV": -40, "shift_at_300_K_meV": -62}, "frohlich_coupling": {"hole": 2.4, "electron": 1.9}, "frohlich_binding_meV": {"hole": 51, "electron": 42}, "frohlich_mass_m_e": {"hole": 0.67, "electron": 0.44}, "mean_electronic_permittivity": 5.1, "mean_static_permittivity": 12.1, "mean_polar_phonon_meV": 22, "mean_phonon_meV": 12, "rms_displacement_along_one_axis_pm": {"S": {"0 K": 6.0, "300 K": 11.6}, "Se": {"0 K": 4.7, "300 K": 11.0}, "Te": {"0 K": 4.2, "300 K": 11.0}, "Ba": {"0 K": 4.1, "300 K": 10.9}}, "volume_change_in_a_learned_potential_percent": {"0 K": 0.34, "300 K": 1.43}, "axes_change_at_300_K_in_a_learned_potential_percent": {"a": 0.25, "b": 0.44, "c": 0.66}}, "ground_state": {"method": "r²SCAN+rVV10", "program": "our DFT code", "energy_above_hull_meV_per_atom": 24, "band_gap_eV": 1.91, "band_gap_with_spin_orbit_eV": 1.68, "magnetic_order": "none"}, "notes_on_the_results": {"notes": ["A second learned potential, PET-MAD, gives its own expansion, likewise of a structure that it relaxed, which moves the gap by +5 meV at 0 K and +20 meV at 300 K, with a slope of +0.059 meV/K.", "Halving that mesh moves the shifts at 0 and 300 K by 26 and 3 meV, and the slope by 0.11 meV/K, so they are rough.", "Another valley lies close to the conduction edge, and may shift differently.", "In VASP's runs for the vibrations, the gap between the wave vectors of the ground state's edges is 1.96 eV before any shift."]}, "run_times": {"this_property": ["Our DFT code, r²SCAN single point (8 atoms, 54 k-points): 14 s on 4 vCPUs (Intel Xeon).", "Our DFT code, r²SCAN DFPT permittivity and Born charges with their ground state (8 atoms, 54 k-points, further k-points of its own for the field's response): 19 s on 16 vCPUs (AMD EPYC).", "The learned potential PET-OMAD, relaxation, and quasi-harmonic phonons in supercells (8-atom unit cell): 81 s on 4 vCPUs (Intel Xeon).", "Our DFT code, r²SCAN+rVV10 single point, 7 runs (8 atoms, 120 k-points): 16 to 22 s each on 4 vCPUs (Intel Xeon), summing to 2.5 min.", "Our DFT code, r²SCAN+rVV10 single point with band energies, 7 runs (8 atoms, 32 k-points, bands at 56 k-points): 4 to 12 s each on 16 vCPUs, summing to 52 s.", "Our DFT code, r²SCAN+rVV10 single point with band energies, 2 runs (8 atoms, 32 k-points, bands at 6 k-points): 11 to 19 s each on 4 vCPUs (Intel Xeon).", "The learned potential PET-MAD, relaxation, and quasi-harmonic phonons in supercells (8-atom unit cell): 80 s on 4 vCPUs (Intel Xeon)."]}}